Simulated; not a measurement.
{"material": "amorphous SiO₂/largely crystalline HfO₂ with an oxide layer of 75% Pm and 25% Mg", "family": "dipole layers between amorphous silica and largely crystalline hafnia", "design": {"dopant": "Pm", "codopant": "Mg", "share": 25}, "added_cations_1e14_per_cm2": {"Mg": 1.81, "Pm": 5.44}, "method": "Learned potentials made this structure. NEP89 quenched the two films, and PET-MAD relaxed them, and then, with every mass set to 25 u, melted the middle of the stack at 5000 K, held it at 3200 K for 4.5 ps, cooled it to 1400 K in 9 ps and then to 100 K, and relaxed it. r²SCAN in our DFT code at 500 eV (PAW, Γ point, dipole correction) then relaxed it for up to 12 steps, towards 0.12 eV/Å. Atoms tagged 0 stayed where the potentials put them, and those tagged 2 moved as one body. The undoped stacks' and crystalline oxides' values were calculated beforehand in our DFT code, with the same PAW files. A threshold shift is the vacuum step of a blank, which is the same stack with a layer of HfO₂, less this stack's. The learned potential is poor for open 4f shells, so it melted La in place of Pm, and only the DFT relaxation tells the two apart. There Pm is trivalent, with its 4f electrons held in the core, so their levels are left out of the gap.", "check_against_measurements": "This method missed its check: for six elements, differences between mean shifts were 0.32 V off, where 0.25 was allowed and predicting no change gives 0.44. That supports a large change's direction, and not its size. The other quantities are unchecked. No measured shift was compared for Pm.", "limits": "There is no silicon channel, gate metal or fixed charge, and the layer was put at the interface by hand. The potentials have no explicit long-range electrostatics. PET-MAD's energies favour large dipoles more than r²SCAN's do, so it probably exaggerates differences between layers. The slab's free faces can set its gap. The melt's height is fixed by an assumed volume for each oxide, which the added thickness mostly repeats.", "note": "This is one small glass. Its step scatters from glass to glass by 0.6 to 1.2 V, depending on the layer, so only the mean of many is a prediction. A state's shares are as our DFT code divides it among the atoms, and another division would give other shares.", "caution": "Some of these results are doubtful; see the notes after them.", "zero_of_the_shifts": "The blank only adds HfO₂ to HfO₂, which should shift nothing, yet its vacuum step lies 0.26 ± 0.05 V from that of the stack with no layer, for an unknown cause. So the zero of these shifts is unsure by about that much, and those from the blank were mostly more negative than the measured ones.", "threshold_shift_of_all_cells_V": {"mean": -0.619, "standard_error": 0.078, "cells": 128, "mean_from_the_stack_with_no_layer": -0.355}, "r2SCAN": {"vacuum_step_hafnia_less_silica_eV": -0.635, "slab_gap_eV": 4.154, "highest_filled_state_shares": {"O": 0.93, "Si": 0.01, "Hf": 0.01, "Pm": 0.04, "Mg": 0.02}, "lowest_empty_state_shares": {"O": 0.53, "Si": 0.05, "Hf": 0.1, "Pm": 0.23, "Mg": 0.08}, "threshold_shift_V": -0.371, "largest_force_left_eV_per_angstrom": 0.526, "dopants": {"Mg": {"effective_coordination_number": 3.71, "oxygen_bond_angstrom": 1.953, "share_of_its_oxygens_on_Si": 0.5, "share_of_its_oxygens_on_Hf": 0.38}, "Pm": {"effective_coordination_number": 5.43, "oxygen_bond_angstrom": 2.381, "share_of_its_oxygens_on_Si": 0.42, "share_of_its_oxygens_on_Hf": 0.58}}, "Si_O_Si_bridges": 42, "oxygens_on_one_Si": 12, "O_O_bonds": 0}, "structure_from_the_learned_potentials": {"cell_angstrom": [10.5, 10.5, 29.0], "elements": "O Si O Si O O O O O O Si O Si O O O O Si O Si O O O Si O O Si O O O O Si Si Si O O Si O Si O O O O O O O Si Si Si O Si O Si Si O Si O O O O Si O Si Si O O O O O O Si O O Hf O O Hf Hf Hf Hf O Hf O O Hf O Hf Hf Hf Hf O Hf O O O Hf O O Hf Hf O O O O O O O O O O O Hf Hf O O O O O Hf O Hf Hf O Hf Hf O O O Hf O O O O O O O Hf O O O O O O O O Pm Pm Pm O O O O O O O O Pm Pm Pm Mg O O Mg", "tags": "0111001110100100101001000110011000001110001100011101000001111011111110112112122221121222211112211221122221221212112122212112111222211211111212111111111111111111111", "positions_angstrom": [[3.092, 1.121, 7.609], [9.449, 8.955, 11.375], [5.428, 5.742, 9.662], [6.528, 8.913, 11.107], [2.183, 6.984, 5.818], [3.866, 6.94, 7.858], [1.832, 1.798, 10.029], [2.359, 8.911, 14.045], [5.368, 10.32, 13.768], [9.058, 6.115, 8.527], [5.304, 0.687, 12.388], [5.565, 9.463, 7.45], [1.804, 0.98, 8.574], [0.36, 5.947, 10.571], [3.583, 2.873, 5.795], [0.832, 9.074, 6.456], [8.653, 2.243, 10.761], [8.568, 6.41, 7.016], [2.318, 10.094, 9.416], [7.041, 9.083, 8.012], [3.903, 4.361, 8.092], [9.873, 8.215, 9.975], [1.005, 6.893, 8.129], [4.42, 4.039, 6.577], [9.868, 6.897, 6.127], [7.948, 8.6, 11.9], [6.035, 3.655, 13.283], [9.535, 0.22, 5.448], [8.294, 2.97, 8.077], [3.787, 0.911, 11.687], [6.217, 0.008, 11.256], [8.001, 0.454, 5.981], [0.483, 0.132, 6.183], [3.167, 1.306, 6.004], [6.786, 10.088, 5.243], [8.024, 4.979, 6.394], [1.816, 5.923, 11.317], [0.306, 6.497, 14.666], [9.675, 6.82, 15.767], [7.524, 7.674, 7.258], [7.779, 2.079, 5.802], [0.487, 0.898, 7.629], [6.979, 8.768, 9.559], [0.075, 2.308, 12.592], [7.997, 10.326, 7.51], [5.934, 3.531, 6.784], [3.774, 6.914, 6.214], [7.891, 3.146, 9.687], [2.471, 0.433, 10.809], [10.379, 8.441, 12.627], [7.532, 3.424, 6.726], [5.832, 4.736, 12.067], [3.947, 5.738, 8.965], [5.308, 9.598, 5.853], [4.627, 8.132, 5.502], [0.841, 7.464, 6.605], [4.285, 0.281, 5.436], [6.232, 3.133, 9.85], [5.845, 2.175, 12.675], [9.682, 0.026, 11.155], [9.35, 1.394, 12.013], [4.343, 5.45, 5.75], [10.318, 6.803, 9.29], [6.266, 4.661, 10.501], [7.911, 4.701, 10.351], [1.666, 10.132, 11.939], [1.777, 4.805, 12.445], [2.9, 5.727, 10.156], [8.474, 0.913, 13.301], [1.712, 0.873, 5.371], [1.463, 8.729, 12.751], [1.036, 3.675, 15.017], [3.606, 3.142, 21.751], [6.355, 8.441, 18.356], [6.155, 4.576, 16.44], [8.806, 8.388, 23.705], [1.166, 8.429, 18.376], [10.103, 3.137, 23.333], [2.192, 8.39, 22.232], [4.855, 3.138, 23.335], [6.327, 10.138, 21.943], [6.423, 1.368, 18.494], [6.203, 8.733, 16.279], [8.856, 6.637, 21.747], [9.076, 10.13, 19.602], [8.806, 1.39, 23.705], [10.103, 6.637, 23.333], [10.104, 10.137, 23.334], [7.44, 1.388, 22.229], [4.909, 2.799, 16.047], [2.384, 8.429, 20.075], [3.662, 3.164, 19.638], [2.44, 2.931, 17.998], [8.855, 10.137, 21.748], [3.557, 8.391, 23.708], [6.347, 4.968, 18.462], [10.234, 1.392, 19.93], [3.557, 4.894, 23.709], [2.191, 4.891, 22.233], [3.694, 6.609, 19.566], [4.527, 7.428, 14.682], [0.747, 4.888, 23.755], [3.557, 1.391, 23.708], [8.807, 4.889, 23.706], [1.078, 6.64, 21.944], [10.357, 7.197, 17.225], [8.857, 3.138, 21.747], [6.0, 8.387, 23.753], [10.467, 10.16, 18.026], [6.328, 3.137, 21.944], [7.67, 3.199, 18.137], [4.854, 10.137, 23.334], [1.113, 1.344, 18.442], [7.671, 8.445, 20.05], [5.999, 1.388, 23.756], [4.955, 1.395, 19.93], [1.078, 3.138, 21.946], [1.078, 10.14, 21.945], [7.441, 4.888, 22.23], [7.722, 1.394, 20.066], [2.19, 1.389, 22.234], [8.989, 6.614, 19.622], [10.194, 8.277, 19.75], [7.44, 8.388, 22.23], [3.815, 10.161, 19.626], [2.464, 4.871, 20.079], [5.139, 10.26, 18.026], [3.606, 10.139, 21.75], [4.854, 6.637, 23.333], [6.327, 6.637, 21.943], [3.606, 6.641, 21.749], [7.697, 4.905, 20.103], [7.7, 10.205, 18.095], [0.749, 8.388, 23.757], [7.435, 3.919, 14.058], [2.407, 1.345, 20.068], [9.14, 3.169, 19.548], [5.163, 6.666, 18.012], [10.116, 4.993, 19.264], [0.749, 1.387, 23.757], [2.374, 6.804, 18.025], [5.999, 4.887, 23.755], [4.898, 8.413, 19.792], [2.482, 10.059, 17.975], [4.912, 4.87, 19.819], [2.32, 2.675, 13.581], [10.024, 4.632, 13.559], [6.392, 6.588, 15.301], [9.03, 5.265, 15.934], [6.543, 1.702, 16.166], [8.551, 7.879, 15.259], [4.732, 3.837, 14.272], [5.347, 8.029, 11.65], [2.204, 7.423, 11.971], [7.63, 6.664, 18.126], [10.294, 2.769, 17.82], [1.019, 4.748, 17.277], [3.995, 9.551, 15.705], [7.655, 10.153, 14.993], [3.995, 7.766, 12.925], [5.064, 3.018, 18.062], [3.526, 1.551, 15.413], [7.873, 3.632, 16.109]]}, "structure_after_r2SCAN": {"cell_angstrom": [10.5, 10.5, 29.0], "elements": "O Si O Si O O O O O O Si O Si O O O O Si O Si O O O Si O O Si O O O O Si Si Si O O Si O Si O O O O O O O Si Si Si O Si O Si Si O Si O O O O Si O Si Si O O O O O O Si O O Hf O O Hf Hf Hf Hf O Hf O O Hf O Hf Hf Hf Hf O Hf O O O Hf O O Hf Hf O O O O O O O O O O O Hf Hf O O O O O Hf O Hf Hf O Hf Hf O O O Hf O O O O O O O Hf O O O O O O O O Pm Pm Pm O O O O O O O O Pm Pm Pm Mg O O Mg", "tags": "0111001110100100101001000110011000001110001100011101000001111011111110112112122221121222211112211221122221221212112122212112111222211211111212111111111111111111111", "positions_angstrom": [[3.092, 1.121, 7.609], [9.396, 8.9, 11.349], [5.483, 5.792, 9.498], [6.514, 8.869, 11.014], [2.183, 6.984, 5.818], [3.866, 6.94, 7.858], [1.756, 1.687, 10.072], [1.828, 8.873, 14.302], [5.337, 10.346, 13.597], [9.058, 6.115, 8.527], [5.242, 0.666, 12.213], [5.565, 9.463, 7.45], [1.804, 0.98, 8.574], [0.337, 5.913, 10.494], [3.583, 2.873, 5.795], [0.832, 9.074, 6.456], [8.476, 2.093, 10.673], [8.568, 6.41, 7.016], [2.28, 10.023, 9.334], [7.041, 9.083, 8.012], [3.903, 4.361, 8.092], [9.851, 8.225, 9.926], [1.005, 6.893, 8.129], [4.42, 4.039, 6.577], [9.868, 6.897, 6.127], [7.888, 8.573, 11.873], [5.743, 3.622, 13.011], [9.535, 0.22, 5.448], [8.294, 2.97, 8.077], [3.702, 0.829, 11.594], [6.124, -0.057, 11.088], [8.001, 0.454, 5.981], [0.483, 0.132, 6.183], [3.167, 1.306, 6.004], [6.786, 10.088, 5.243], [8.024, 4.979, 6.394], [1.737, 5.844, 11.291], [0.143, 6.372, 14.558], [9.368, 6.766, 15.452], [7.524, 7.674, 7.258], [7.779, 2.079, 5.802], [0.487, 0.898, 7.629], [7.113, 8.747, 9.528], [-0.109, 2.301, 12.456], [7.997, 10.326, 7.51], [5.934, 3.531, 6.784], [3.774, 6.914, 6.214], [7.806, 3.098, 9.654], [2.405, 0.26, 10.773], [10.31, 8.262, 12.522], [7.532, 3.424, 6.726], [5.5, 4.78, 11.843], [3.947, 5.738, 8.965], [5.308, 9.598, 5.853], [4.627, 8.132, 5.502], [0.841, 7.464, 6.605], [4.285, 0.281, 5.436], [6.148, 3.162, 9.69], [5.746, 2.177, 12.333], [9.672, -0.029, 11.199], [9.18, 1.334, 11.966], [4.343, 5.45, 5.75], [10.305, 6.823, 9.262], [6.201, 4.668, 10.375], [7.85, 4.631, 10.387], [1.714, 9.898, 11.928], [1.633, 4.656, 12.317], [2.984, 5.753, 10.245], [8.3, 0.923, 13.245], [1.712, 0.873, 5.371], [1.368, 8.559, 12.833], [0.856, 3.609, 14.782], [3.277, 3.201, 21.152], [6.038, 8.453, 17.898], [5.73, 4.611, 15.964], [8.477, 8.447, 23.106], [0.89, 8.49, 17.808], [9.774, 3.196, 22.734], [1.863, 8.449, 21.634], [4.526, 3.197, 22.736], [5.998, 10.197, 21.344], [6.139, 1.406, 17.973], [5.929, 8.703, 15.863], [8.526, 6.696, 21.149], [8.816, 10.199, 19.011], [8.477, 1.449, 23.106], [9.774, 6.696, 22.734], [9.775, 10.196, 22.735], [7.111, 1.447, 21.631], [4.378, 2.808, 15.734], [2.064, 8.48, 19.486], [3.416, 3.229, 19.09], [2.432, 2.998, 17.256], [8.526, 10.196, 21.149], [3.228, 8.45, 23.11], [6.044, 4.993, 17.981], [9.972, 1.416, 19.302], [3.228, 4.953, 23.11], [1.862, 4.95, 21.635], [3.384, 6.662, 18.998], [4.38, 7.377, 14.198], [0.418, 4.947, 23.157], [3.228, 1.45, 23.109], [8.477, 4.948, 23.107], [0.749, 6.699, 21.346], [9.932, 7.108, 16.978], [8.528, 3.197, 21.148], [5.671, 8.446, 23.154], [10.21, 10.223, 17.399], [5.999, 3.196, 21.346], [7.468, 3.227, 17.584], [4.525, 10.196, 22.736], [0.861, 1.387, 17.8], [7.389, 8.515, 19.462], [5.67, 1.446, 23.157], [4.647, 1.407, 19.406], [0.748, 3.197, 21.347], [0.749, 10.199, 21.346], [7.112, 4.947, 21.631], [7.454, 1.413, 19.5], [1.861, 1.448, 21.635], [8.753, 6.69, 18.979], [9.921, 8.393, 19.208], [7.111, 8.447, 21.631], [3.514, 10.209, 19.056], [2.138, 4.892, 19.408], [4.885, 10.269, 17.525], [3.277, 10.198, 21.151], [4.525, 6.696, 22.735], [5.998, 6.696, 21.344], [3.277, 6.7, 21.15], [7.437, 4.969, 19.523], [7.48, 10.28, 17.448], [0.419, 8.447, 23.158], [7.156, 3.968, 13.688], [2.102, 1.448, 19.432], [8.911, 3.238, 18.983], [4.863, 6.708, 17.513], [9.869, 5.044, 18.759], [0.419, 1.446, 23.158], [2.093, 6.874, 17.431], [5.67, 4.946, 23.156], [4.568, 8.452, 19.294], [2.237, 10.086, 17.389], [4.61, 4.965, 19.352], [2.055, 2.541, 13.29], [9.875, 4.514, 13.439], [6.222, 6.636, 15.036], [8.639, 5.258, 15.466], [6.1, 1.751, 15.79], [8.335, 7.893, 14.918], [4.349, 3.683, 13.876], [5.339, 7.904, 11.336], [2.151, 7.265, 12.065], [7.303, 6.7, 17.548], [10.171, 2.9, 17.325], [0.835, 4.856, 16.838], [3.794, 9.514, 15.232], [7.414, 10.183, 14.921], [4.128, 7.03, 12.403], [4.925, 3.11, 17.71], [3.231, 1.402, 14.946], [7.414, 3.602, 15.634]]}, "notes_on_the_results": {"known_limit": "Where our DFT code holds a lanthanide's 4f shell in the core, it uses pslibrary's PAW files with an added f projector. That projector was set by agreement with VASP, so a repeat in VASP isn't wholly independent. "}, "run_times": ["melt and quench of 2 cells with the learned potential PET-MAD, 64 runs (163 atoms): 2,687 to 6,973 s each on 4 vCPUs (AMD EPYC, Intel Xeon).", "r²SCAN relaxation in our DFT code, 128 runs (163 atoms): 160 to 1,145 s each on 16 vCPUs (AMD EPYC, Intel Xeon).", "HSE06 single point in our DFT code, 4 runs (163 atoms): 549 to 961 s each on 16 vCPUs (AMD EPYC, Intel Xeon)."]}